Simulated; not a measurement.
{"formula": "Cd4SeS3", "space_group": "R3m", "property": "surface energy and band edges", "of": {"face": "(1 0 -1 1)", "terminations": ["S, with Cd at 0.22 Å and Se at 0.90 Å beneath it as cut", "Cd, with S at 0.22 Å, Cd at 0.91 Å, S at 1.13 Å, Cd at 1.79 Å and Se at 2.02 Å beneath it as cut"]}, "method": {"name": "r²SCAN+rVV10 on a slab", "program": "dft"}, "notes": ["The cut breaks 7.0 Cd–S (2.55 Å) and 1.7 Cd–Se (2.61 Å) bonds per nm², for the two new faces together.", "The slab's two sides differ, so its energy and stress are their means, and any pair of numbers is in the order of the terminations.", "The slab is bare and stoichiometric. A learned potential (PET-OMat) chose its cut.", "The remaining notes are on the crystal's structure and ground state.", "The gap in r²SCAN+rVV10 is typically 20 to 30% too narrow, by our tests."], "caution": "Some of these results are doubtful; see the notes after them.", "values": {"mean_surface_energy_J_per_m2": null, "ionisation_energy_eV": null, "electron_affinity_eV": null}, "structure": {"cell": {"a": 4.179, "c": 40.993}, "sites": [["Cd", "3a", 0, 0, 0], ["Cd", "3a", 0, 0, 0.2447], ["Cd", "3a", 0, 0, 0.4964], ["Cd", "3a", 0, 0, 0.7481], ["Se", "3a", 0, 0, 0.3091], ["S", "3a", 0, 0, 0.0617], ["S", "3a", 0, 0, 0.5582], ["S", "3a", 0, 0, 0.8099]], "relaxed_in": "r²SCAN+rVV10", "starting_structure": "a calculated one from the Alexandria database", "slab": {"atoms": 40, "thickness_A": 18.0, "surface_cell": {"a": 4.18, "b": 13.88, "gamma": 98.7}}}, "ground_state": {"method": "r²SCAN+rVV10", "program": "dft", "energy_above_hull_meV_per_atom": 7, "magnetic_order": "none"}, "notes_on_the_results": {"notes": ["As cut, the slab seems to have an electric field inside, from a polar cut or from charge that passes between its sides, and it wasn't relaxed. Another termination of this face needn't have one. Such a field tilts a slab's levels, and makes its energy depend on its thickness. So its figures are unreliable, and none is given as a value.", "The remaining notes are on the crystal's structure and ground state.", "Another structure of this formula, one from Alexandria in space group Pmn2_1, lies 5 meV per atom below the crystal."], "on_the_method": {"known_error": "None applies, since it gives no value."}}, "run_times": {"this_property": ["The learned potential PET-OMat, first guess at the structure, which DFT may not use (8 atoms): 16 s on 4 vCPUs (AMD EPYC).", "The learned potential PET-OMat, screening and relaxations of candidate slabs, 4 runs (at most 128 atoms): from 29 s (1 face) to 6.3 min (13 faces) on 16 vCPUs, summing to 9.9 min.", "r²SCAN+rVV10 relaxation in a fixed cell, 4 runs (cell with vacuum, 4 steps): from 51 s (40 atoms, 4 k-points) to 2.1 min (64 atoms, 6 k-points) on 16 vCPUs (AMD EPYC), summing to 5.1 min.", "r²SCAN+rVV10 single point, 16 runs: from 20 s (40 atoms, 3 k-points, cell with vacuum) to 4.9 min (64 atoms, 32 k-points, cell with vacuum) on 16 vCPUs (AMD EPYC), summing to 25 min.", "r²SCAN+rVV10 single point, 5 runs: from 17 s (8 atoms, 72 k-points) to 48 s (40 atoms, 2 k-points, cell with vacuum) on 4 vCPUs (AMD EPYC), summing to 2.2 min.", "r²SCAN+rVV10 single point with band energies, 2 runs (64 atoms, cell with vacuum): 2.7 min (6 k-points, bands at 17 k-points) and 3.0 min (5 k-points, bands at 15 k-points) on 16 vCPUs (AMD EPYC).", "r²SCAN+rVV10 single point with band energies, 2 runs (8 atoms, bands at 1 k-point): 9 s (49 k-points) and 10 s (100 k-points) on 4 vCPUs (AMD EPYC).", "HSE06 single point (8 atoms, 100 k-points): 23 s on 16 vCPUs (AMD EPYC).", "HSE06 single point, 2 runs (40 atoms, cell with vacuum): 6.3 min (2 k-points) and 17 min (3 k-points) on 16 vCPUs (AMD EPYC).", "Together these used 19 vCPU-hours.", "These runs were for 6 cuts of its faces together."]}}